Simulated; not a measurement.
{"formula": "ZrGeF6", "space_group": "P2/c", "property": "band gap", "method": {"name": "HSE06, without phonons or spin–orbit coupling, but for the values that name the coupling", "program": "dft", "known_error": "In our tests on ten ionic halides to which it gave 4 to 6 eV, HSE06 was 1.1 to 2.6 eV narrower than the measured band gap."}, "notes": ["Coordinates of k are in the reciprocal axes of the conventional cell."], "structure": {"cell": {"a": 6.422, "b": 5.195, "c": 7.114, "beta": 118.74}, "sites": [["Zr", "2e", 0, 0.0363, 0.25], ["Ge", "2f", 0.5, 0.5902, 0.25], ["F", "4g", 0.105, 0.1963, 0.0173], ["F", "4g", 0.2424, 0.3112, 0.4174], ["F", "4g", 0.3256, 0.15, 0.8053]], "relaxed_in": "r²SCAN+rVV10", "starting_structure": "a guess, made by putting other elements into another crystal's structure, and relaxing or resizing it with learned potentials"}, "values": {"band_gap_eV": 5.8, "gap_type": "indirect", "valence_top_at": "zone-boundary point k = (0.5, 0.5, 0)", "conduction_bottom_at": "zone-boundary point k = (0.5, 0, 0)", "least_direct_gap_eV": 5.88, "least_direct_gap_at": "zone-boundary point k = (0.5, 0.5, 0)", "band_gap_with_spin_orbit_eV": 5.8}, "ground_state": {"method": "r²SCAN+rVV10", "program": "dft", "energy_above_hull_meV_per_atom": 18, "band_gap_eV": 4.83, "magnetic_order": "none"}, "notes_on_the_results": {"notes": ["Spin–orbit coupling doesn't change the gap in r²SCAN on this structure, and so is taken not to change HSE06's.", "The remaining notes are on the crystal's structure and ground state.", "An estimate puts this formula's other structure higher. It rests on a stored DFT result in the DFT code's r²SCAN, shifted by a fit to the scale of the DFT code's r²SCAN+rVV10. Only the shift depends on a structure that a learned potential relaxed."]}, "run_times": {"this_property": ["HSE06 single point with band energies (16 atoms, 30 k-points, bands at 8 k-points): 18 s on 16 vCPUs (AMD EPYC).", "r²SCAN single point (16 atoms, 48 k-points): 9 s on 4 vCPUs (AMD EPYC).", "r²SCAN single point (16 atoms, 192 k-points): 7 s on 16 vCPUs (AMD EPYC).", "r²SCAN single point with band energies (16 atoms, 48 k-points, bands at 104 k-points): 9 s on 16 vCPUs (AMD EPYC).", "r²SCAN single point with band energies (16 atoms, 48 k-points, bands at 18 k-points): 10 s on 4 vCPUs (AMD EPYC).", "r²SCAN+SOC single point with band energies (16 atoms, 48 k-points, with a search for the band edges over many further k-points): 12 s on 16 vCPUs (AMD EPYC).", "Together these used 14 vCPU-minutes.", "Of these, the runs added for a study of the band edges with spin–orbit coupling (methods run: r²SCAN, r²SCAN+SOC) used 8.7 vCPU-minutes.", "A calculation may also rest on runs that weren't added for it."]}}